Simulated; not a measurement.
{"formula": "Y5SnTe5", "space_group": "C2/m", "property": "plasma frequency and Fermi velocity", "method": {"name": "r²SCAN+rVV10", "program": "The DFT code and BoltzTraP2 26.3.1", "known_error": "In our tests on 28 metals, its plasma frequencies missed the measured ones by 13% in the median and were mostly too high, most of all in the magnets Fe and FeSn, at 1.7 and 2.6 times the measured."}, "notes": ["BoltzTraP2 interpolated the bands from 168 irreducible k-points. The sums over the Fermi surface are at 300 K, without spin–orbit coupling. The plasma frequency is Drude's, unscreened. All electrons are taken to have one mean free path λ, which isn't calculated. Correlations that make electrons heavier are left out."], "structure": {"cell": {"a": 13.737, "b": 6.152, "c": 8.669, "beta": 108.42}, "sites": [["Y", "2a", 0, 0, 0], ["Y", "4i", 0.3382, 0, 0.168], ["Y", "4i", 0.3381, 0, 0.6703], ["Sn", "2b", 0, 0.5, 0], ["Te", "2d", 0, 0.5, 0.5], ["Te", "4i", 0.1663, 0, 0.8298], ["Te", "4i", 0.1671, 0, 0.3368]], "relaxed_in": "r²SCAN+rVV10", "starting_structure": "a calculated one from the Alexandria database"}, "values": {"plasma_frequency_eV": 2.53, "rms_fermi_velocity_1e5_m_per_s": 6.01, "resistivity_times_mean_free_path_1e-16_ohm_m2": 46.9, "lowest_plasma_frequency_eV": 2.23, "highest_plasma_frequency_eV": 2.93, "resistivity_times_mean_free_path_along_best_axis_1e-16_ohm_m2": 36.0, "resistivity_times_mean_free_path_along_worst_axis_1e-16_ohm_m2": 58.1}, "ground_state": {"method": "r²SCAN+rVV10", "program": "dft", "energy_above_hull_meV_per_atom": 0, "magnetic_order": "none"}, "notes_on_the_results": {"notes": ["The plasma frequency is 2.93 eV along b, 2.39 at 4° from [10−1] and 2.23 at 22° from [101], with a root mean square of 2.53. On their own k-mesh, these sums have 0.21 states per eV and atom at the Fermi level.", "The resistivity times λ is 36.0 × 10⁻¹⁶ Ω m² along b, 53.0 at 6° from [10−1] and 58.1 at 20° from the normal to the ab plane, with a harmonic mean of 46.9."]}, "run_times": {"this_property": ["r²SCAN+rVV10 single point with band energies, 3 runs (11 atoms, 135 k-points): from 16 s (bands at 72 k-points) to 26 s (bands at 320 k-points) on 16 vCPUs (AMD EPYC), summing to 63 s.", "BoltzTraP2, band interpolation and Boltzmann transport, 2 runs (11 atoms, 4 bands): 3 s (72 irreducible k-points) and 3 s (168 irreducible k-points) on 4 vCPUs (AMD EPYC).", "Together these used 17 vCPU-minutes."]}}